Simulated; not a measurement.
{"formula": "CsIn5S8", "space_group": "C2/m", "property": "spin–orbit splittings at the band edges", "method": {"name": "r²SCAN with spin–orbit coupling", "program": "dft", "known_error": "In our tests on 11 semiconductors with no atom heavier than tellurium, r²SCAN's split-off energies were typically 5% under the measured ones (in Carrier and Wei, arXiv:cond-mat/0403409), while its gaps are usually too narrow, and its spin splittings have had only one test against measurement (Sakano et al., arXiv:1205.3005)."}, "notes": ["The bands, and so the gap, were made self-consistent with spin–orbit coupling, with no atom moved.", "The crystal has an inversion, which with time reversal keeps every level twofold, so no band's spins are split.", "Coordinates of k are in the reciprocal axes of the conventional cell.", "The remaining notes are on the crystal's structure and ground state.", "The gap in r²SCAN is typically 20 to 30% too narrow, by our tests."], "values": {"r²SCAN_gap_without_the_coupling_eV": 1.91, "r²SCAN_gap_with_the_coupling_eV": 1.91, "valence_top_at": "near k = (1, 0.26, 0)", "conduction_bottom_at": "Γ", "valence_spin_splitting_meV": 0, "valence_spin_splitting_coefficient_α_eV_Å": 0, "conduction_spin_splitting_meV": 0, "conduction_spin_splitting_coefficient_α_eV_Å": 0}, "structure": {"cell": {"a": 19.189, "b": 3.889, "c": 9.392, "beta": 102.54}, "sites": [["Cs", "2a", 0, 0, 0], ["In", "2d", 0, 0.5, 0.5], ["In", "4i", 0.151, 0, 0.4343], ["In", "4i", 0.2097, 0, 0.84], ["S", "4i", 0.0819, 0, 0.6376], ["S", "4i", 0.2642, 0, 0.3472], ["S", "4i", 0.3331, 0, 0.0174], ["S", "4i", 0.4215, 0, 0.6942]], "relaxed_in": "r²SCAN", "starting_structure": "a calculated one from the Materials Project"}, "ground_state": {"method": "r²SCAN", "program": "dft", "energy_above_hull_meV_per_atom": 1, "magnetic_order": "none"}, "notes_on_the_results": {"notes": ["Without the coupling, neither edge is a threefold level that lies clear of the other bands, so no split-off energy is given."]}, "run_times": {"this_property": ["r²SCAN+SOC single point with band energies (14 atoms, 24 k-points, with a search for the band edges over many further k-points): 17 s on 16 vCPUs (AMD EPYC)."]}}